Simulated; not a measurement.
{"formula": "Ca4Ga2Sn5", "space_group": "P2/m", "property": "plasma frequency and Fermi velocity", "method": {"name": "r²SCAN", "program": "The DFT code and BoltzTraP2 26.3.1", "known_error": "In our tests on 28 metals, its plasma frequencies missed the measured ones by 13% in the median and were mostly too high, most of all in the magnets Fe and FeSn, at 1.7 and 2.6 times the measured."}, "notes": ["BoltzTraP2 interpolated the bands from 4107 irreducible k-points. The sums over the Fermi surface are at 300 K, without spin–orbit coupling. The plasma frequency is Drude's, unscreened. All electrons are taken to have one mean free path λ, which isn't calculated. Correlations that make electrons heavier are left out."], "structure": {"cell": {"a": 7.962, "b": 3.482, "c": 10.217, "beta": 93.49}, "sites": [["Ca", "2m", 0.2249, 0, 0.5636], ["Ca", "2m", 0.326, 0, 0.1127], ["Ga", "2n", 0.4415, 0.5, 0.3743], ["Sn", "1b", 0, 0.5, 0], ["Sn", "2n", 0.0823, 0.5, 0.3041], ["Sn", "2n", 0.3193, 0.5, 0.8294]], "relaxed_in": "r²SCAN", "starting_structure": "a calculated one from the Alexandria database"}, "values": {"plasma_frequency_eV": 4.7, "rms_fermi_velocity_1e5_m_per_s": 7.58, "resistivity_times_mean_free_path_1e-16_ohm_m2": 18.2, "lowest_plasma_frequency_eV": 2.9, "highest_plasma_frequency_eV": 6.52, "resistivity_times_mean_free_path_along_best_axis_1e-16_ohm_m2": 11.0, "resistivity_times_mean_free_path_along_worst_axis_1e-16_ohm_m2": 35.5}, "ground_state": {"method": "r²SCAN", "program": "dft", "energy_above_hull_meV_per_atom": 125, "magnetic_order": "none"}, "notes_on_the_results": {"notes": ["The plasma frequency is 6.52 eV along b, 3.92 at 8° from a and 2.90 at 8° from the normal to the ab plane, with a root mean square of 4.70. On their own k-mesh, these sums have 0.38 states per eV and atom at the Fermi level.", "The resistivity times λ is 11.0 × 10⁻¹⁶ Ω m² along b, 21.8 at 10° from a and 35.5 at 10° from the normal to the ab plane, with a harmonic mean of 18.2."]}, "run_times": {"this_property": ["r²SCAN single point with band energies, 10 runs (11 atoms, 160 k-points): from 10 s (bands at 78 k-points) to 79 s (bands at 2,053 k-points) on 16 vCPUs (Intel Xeon), summing to 6.7 min.", "BoltzTraP2, band interpolation and Boltzmann transport, 4 runs (11 atoms): from 3 s (9 bands, 78 irreducible k-points) to 10 s (10 bands, 1,472 irreducible k-points) on 4 vCPUs (AMD EPYC), summing to 22 s.", "BoltzTraP2, band interpolation and Boltzmann transport (11 atoms, 10 bands, 4,107 irreducible k-points): 50 s on 32 vCPUs (AMD EPYC).", "Together these used 2.3 vCPU-hours."]}}